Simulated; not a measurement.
{"formula": "KCoIrSe3", "space_group": "P2_1/m", "property": "refractive index and optical absorption", "method": {"name": "r²SCAN by independent particles, moved to HSE06's gap, without excitons, local fields, phonons or spin–orbit coupling", "program": "dft", "known_error": "We have no test on magnets, and in our tests on 54 other crystals with direct gaps over 1.2 eV, it missed the refractive index measured below the gap by 3% on average."}, "notes": ["HSE06 can open a false gap in a magnetic chalcogenide, pnictide or intermetallic compound of V, Cr, Fe, Co or Ni that is really a metal, or make a real gap far too wide: in one of our tests three times the measured one.", "The onsets share the error of HSE06's gap. In our tests on 44 magnetic insulators of 3d metals, HSE06 missed the measured gap, mostly an edge of absorption, by 0.7 eV on average, and was usually too wide.", "The remaining notes are on the crystal's structure and ground state.", "r²SCAN's large moments can open a gap in a chalcogenide or pnictide of Fe, Co or Ni that is really a metal, as FeSe is, though a real gap may also be over twice as wide.", "r²SCAN can choose the wrong magnetic order, or give one to a crystal that really has none."], "caution": "Some of these results are doubtful; see the notes after them.", "values": {"refractive_index_at_long_wavelengths": 2.81, "electronic_permittivity": 7.9, "refractive_index_at_589_nm": 3.25, "refractive_index_at_589_nm_by_polarisation": {"at 21° from a": 2.7, "at 21° from b": 3.33, "at 47° from c": 3.67}, "birefringence_at_long_wavelengths": 0.546, "birefringence_at_589_nm": 0.973, "abbe_number": null, "onset_of_direct_absorption_at_1_per_μm_eV": 2.0, "onset_above_band_gap_eV": 0.1, "onset_of_direct_absorption_at_10_per_μm_eV": 2.26, "direct_absorption_at_589_nm_per_μm": 8.6, "efficiency_of_an_ideal_solar_cell_0.5_μm_thick_by_direct_absorption_percent": 21.3}, "structure": {"cell": {"a": 8.296, "b": 3.796, "c": 9.549, "beta": 113.92}, "sites": [["K", "2e", 0.2381, 0.25, 0.2626], ["Co", "2e", 0.0843, 0.25, 0.6037], ["Ir", "2e", 0.6769, 0.25, 0.1557], ["Se", "2e", 0.124, 0.25, 0.8623], ["Se", "2e", 0.5306, 0.25, 0.8713], ["Se", "2e", 0.7664, 0.25, 0.4476]], "relaxed_in": "r²SCAN", "starting_structure": "a calculated one from the Alexandria database"}, "ground_state": {"method": "r²SCAN", "program": "dft", "energy_above_hull_meV_per_atom": 27, "magnetic_order": "antiferromagnetic"}, "notes_on_the_results": {"notes": ["Every transition is moved up by 1.23 eV, which makes the least direct gap 2.00 eV, as in HSE06. The band gap in HSE06 is 1.90 eV, and without phonons nothing is absorbed between the two.", "The transition across r²SCAN's least direct gap is weak: its Kane energy 2|p|²/m is 0.01 eV, as a mean over polarisations. The first transition at that point whose mean Kane energy is 1 eV or more lies 2.35 eV higher.", "Some polarisation reaches 1 per μm at 2.00 eV, and at 2.21 eV all of them do, a spread of 0.21 eV. The first polarisation lies at 27° from b and the last at 20° from a, 74° apart.", "Up to 9 eV, the mean ε₂, smoothed by 0.1 eV, has peaks of 9.3 at 4.1 eV and 6.7 at 7.5 eV.", "Light of 589 nm lies above the direct gap, so the index there is the real part of a complex one, which we haven't tested and which can change fast with the wavelength. The mean index rises by 0.0026 from 656 to 486 nm, for an Abbe number of 857.1, which doesn't count, since the crystal absorbs at or near those wavelengths.", "Sunlight (AM1.5G) offers 16.9 mA/cm² above the band gap of 1.90 eV, of which a film 500 nm thick on a mirror, with no reflection at its front, absorbs 14.5 by direct transitions. With only the radiative loss of a perfect absorber with that gap, a film's efficiency would be 21.3%. That is as uncertain as the absorption near the edge.", "The shift exceeds the gap that it corrects, so the strength of the absorption near the edge is uncertain. Where that absorption is strong, the index is uncertain too, even at long wavelengths. In a magnet one shift for all transitions is crude, and those within an ion's own shell, which colour many such crystals, are missing. Its magnetic order, with its orbitals, has less symmetry than the given structure, and so adds to any difference between polarisations. Domains, or warmth, would average that part out. If p, d or f levels of Ir form a band edge, spin–orbit coupling mixes them, which can brighten a weak or forbidden transition, though not one that parity forbids, and can shrink the spread between polarisations.", "The remaining notes are on the crystal's structure and ground state.", "In its magnetic order, a distortion strains the crystal by up to 0.6% and shifts atoms by up to 0.08 Å, which is averaged out in the structure that is given."]}, "run_times": {"this_property": ["HSE06 single point with band energies (24 atoms, 18 k-points, bands at 9 k-points, spin-polarised): 58 s on 32 vCPUs (AMD EPYC).", "r²SCAN single point with independent-particle optics (24 atoms, 72 k-points, 36-point k-mesh for the optics, 324 bands, k·p interpolation between the k-points, spin-polarised): 96 s on 16 vCPUs (AMD EPYC).", "r²SCAN single point with independent-particle optics (24 atoms, 72 k-points, 1 k-point for the optics, 75 empty bands, spin-polarised): 2.2 min on 16 vCPUs (Intel Xeon).", "Together these used 92 vCPU-minutes."]}}